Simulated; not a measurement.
{"property": "migration barrier, by several methods", "host": "Si2N2O", "host_structure": "orthorhombic", "defect": "interstitial Na", "charge": 1, "unpaired_electrons": 0, "definition": "The highest point of the lowest path that was found on which the guest can travel without end in at least one direction, counted from the defect's lowest form (a form is a relaxed local minimum), at a fixed charge and spin. As for diffusion in equilibrium, the path needn't pass through that form, though a guest that starts there has to get out of it first. The guest may take a host atom's site while that atom stays beside it (within 3.3 Å for the lowest form, unless the path has a lower one, and about 4.7 Å on the way, or 0.3 Å more in the larger cell). It leaves out the energy to form the defect, and any trapping at others. That path is r²SCAN's, for travel along [0 0 1]. Only this charge was tried. It needn't be the stable one at a given Fermi level.", "in_every_method": "The structures are r²SCAN's, in fixed supercells on the host's r²SCAN lattice, and the other methods' values are at those. A method shares the doubts of those that it builds on. There is no zero-point, thermal or spin–orbit term, and the two functionals have no added dispersion term. The values are for supercells with no spin polarisation, and a state with opposite moments on two parts of the defect can be lower. A charged cell has a uniform background, and no correction, which would nearly cancel in a barrier.", "check_against_measurements": "The only measured barriers of interstitials in oxides were of H, Li and He in TiO₂, SnO₂ and In₂O₃. The methods agreed far better with each other than with those. The search can miss a lower form or path, which no later method would mend, and a measured barrier can include trapping or be along a harder direction.", "methods": [{"method": "r²SCAN", "program": "dft", "how": "Plane-wave PAW DFT, on the host's r²SCAN lattice, with the supercell fixed and all atoms free. Forms were relaxed from many starts and joined by climbing-image elastic bands, in r²SCAN at 420 eV, in 80 sites with one mean-value k-point. The search then went on from its low forms and hops in 240 sites with the Γ point. In all it took 70 relaxations and 17 bands in r²SCAN. r²SCAN's barrier is from single points on the deciding structures, at 520 eV with one mean-value k-point. Those runs were made earlier, and aren't among the times below.", "known_error": "It missed 5 measured barriers in oxides by 0.42 eV on average (at worst 1.16 too low).", "barrier_eV": 0.52}, {"method": "HSE06", "program": "dft", "how": "r²SCAN's value, plus the change from r²SCAN to HSE06 in self-consistent single points, in 80 sites at 520 eV with one mean-value k-point.", "known_error": "It missed 5 measured barriers in oxides by 0.44 eV on average (at worst 1.17 too low).", "barrier_eV": 0.51}, {"method": "RPA+ on r²SCAN's orbitals", "program": "dft", "how": "r²SCAN's value, plus the change from r²SCAN to exact exchange with random-phase correlation and a local short-range correction, evaluated once on r²SCAN's orbitals. That is for the whole cell of 80 sites at 500 eV, without the cores' correlation, at the one k-point (½, ½, 0).", "known_error": "It missed 5 measured barriers in oxides by 0.47 eV on average (at worst 1.16 too low). Another k-point moved its change by up to 0.24 eV in a test with a small gap, and by 0.03 or less in four others.", "barrier_eV": 0.56, "each_run_with_its_scf": ["7.8 minutes on 32 vCPUs, with 16 GiB", "7.6 minutes on 32 vCPUs, with 16 GiB"]}, {"method": "RPA+ on HSE06's orbitals", "program": "dft", "how": "HSE06's value, plus the change from HSE06 to exact exchange with random-phase correlation and a local short-range correction, evaluated once on HSE06's orbitals. That is for the whole cell of 80 sites at 500 eV, without the cores' correlation, at the one k-point (½, ½, 0).", "known_error": "It missed 5 measured barriers in oxides by 0.47 eV on average (at worst 1.16 too low). Other k-points moved its change by up to 0.05 eV in five hops in Si and Ge.", "barrier_eV": 0.56, "each_run_with_its_scf": ["10.6 minutes on 32 vCPUs, with 24 GiB", "9.6 minutes on 32 vCPUs, with 24 GiB"]}, {"method": "CCSD(T) embedded in RPA+", "program": "dft", "how": "The value in RPA+ on HSE06's orbitals, plus the change when coupled cluster with singles, doubles and perturbative triples replaces it for 40 electrons on and around 1 Na, 2 O and 2 N, in the same cell and at the same k-point. It keeps about 8 to 11 virtual natural orbitals for each occupied one, with an MP2 correction for more. The rest of the crystal stays in RPA+.", "known_error": "It missed 5 measured barriers in oxides by 0.46 eV on average (at worst 1.13 too low). A larger region or more virtual orbitals moved it by up to 0.03 eV in five simple closed-shell hops.", "barrier_eV": 0.56, "each_run_with_its_scf_and_rpa": ["25.0 minutes on 32 vCPUs, with 24 GiB", "24.9 minutes on 32 vCPUs, with 24 GiB"]}], "warnings_in_those_runs": {"correlation_precision": "With these settings, the correlated method runs partly below double precision."}, "structures": {"about": "r²SCAN's places in the smaller cell, in Å, of the atoms near the change, at the minimum and then at the saddle, where like atoms are paired by nearness. The saddle needn't lie beside the minimum, so the arrows needn't show a single hop, and an atom's periodic image may be nearer to the guest than the place that is shown. A star marks CCSD(T)'s region.", "unit_cell_ang": [[8.884, 0.0, 0.0], [0.0, 5.501, 0.0], [0.0, 0.0, 4.856]], "supercell_ang": [[8.884, -5.501, 0.0], [8.884, 5.501, 0.0], [0.0, -5.501, 9.712]], "atoms": ["Na* 0.00 0.00 0.00 → 0.00 -0.65 1.15", "O* 0.00 0.91 2.23 → 0.00 1.07 2.38", "O* 0.00 -2.25 -0.09 → 0.00 -2.37 -0.17", "N* 1.95 1.37 -0.62 → 1.90 1.38 -0.63", "N* -1.95 1.38 -0.62 → -1.90 1.38 -0.63", "N 2.48 0.00 1.78 → 2.39 -0.01 1.78", "N -2.48 0.00 1.78 → -2.39 -0.01 1.78", "O 0.00 0.88 -2.45 → 0.00 0.91 -2.57", "Si -1.59 -2.63 0.13 → -1.60 -2.67 0.08", "Si 1.59 -2.63 0.13 → 1.60 -2.67 0.08", "N -2.47 -1.35 -0.64 → -2.46 -1.36 -0.64", "N 2.47 -1.35 -0.64 → 2.47 -1.36 -0.64", "N -1.95 -2.75 1.79 → -1.90 -2.73 1.78", "N 1.95 -2.76 1.79 → 1.90 -2.73 1.78", "Si -1.58 1.25 2.55 → -1.61 1.31 2.58", "Si 1.58 1.25 2.55 → 1.61 1.31 2.58", "Si -2.92 0.15 0.12 → -2.85 0.15 0.11", "Si 2.92 0.15 0.12 → 2.85 0.15 0.11", "Si 1.59 1.25 -2.32 → 1.57 1.25 -2.32", "Si -1.59 1.25 -2.32 → -1.57 1.25 -2.32", "O 0.00 3.17 -0.12 → 0.00 3.25 -0.08", "Si -2.87 -1.51 2.55 → -2.85 -1.50 2.55", "Si 2.87 -1.51 2.55 → 2.85 -1.50 2.55"]}, "run_times": ["r²SCAN single point, in the DFT code, 2 runs (81 atoms): 7 s each on 16 vCPUs (AMD EPYC).", "HSE06 single point, in the DFT code, 2 runs (81 atoms): 26 to 27 s each on 16 vCPUs (AMD EPYC).", "RPA+ single point on r²SCAN's orbitals, in the DFT code, 2 runs (81 atoms): 456 to 471 s each on 32 vCPUs (AMD EPYC).", "RPA+ single point on HSE06's orbitals, in the DFT code, 2 runs (81 atoms): 577 to 640 s each on 32 vCPUs (AMD EPYC).", "CCSD(T) within RPA+ single point on HSE06's orbitals, in the DFT code, 2 runs (81 atoms): 1,494 to 1,504 s each on 32 vCPUs (AMD EPYC)."]}